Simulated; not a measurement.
{"formula": "K2BaBe2F8", "space_group": "R-3m", "property": "band gap", "method": {"name": "HSE06, without phonons or spin–orbit coupling, but for the values that name the coupling", "program": "dft"}, "notes": ["HSE06's band edges were sought on its k-mesh, at points where the ground state's bands lie at or near their edges, and where its own levels pointed to a narrower gap. So a place that symmetry doesn't fix is usually taken from those bands, and is only rough.", "Coordinates of k are in the reciprocal axes of the conventional cell."], "structure": {"cell": {"a": 5.444, "c": 20.93}, "sites": [["K", "6c", 0, 0, 0.2033], ["Ba", "3a", 0, 0, 0], ["Be", "6c", 0, 0, 0.4079], ["F", "6c", 0, 0, 0.3332], ["F", "18h", 0.1551, 0.8449, 0.568]], "relaxed_in": "r²SCAN", "starting_structure": "a calculated one, made by putting other elements into a structure from the Materials Project or the Crystallography Open Database and relaxing it with the learned potential PET-OMat"}, "values": {"band_gap_eV": 9.72, "gap_type": "indirect", "valence_top_at": "near k = (0.33, 0.33, 0)", "conduction_bottom_at": "Γ", "least_direct_gap_eV": 9.8, "least_direct_gap_at": "Γ", "band_gap_with_spin_orbit_eV": 9.72}, "ground_state": {"method": "r²SCAN", "program": "dft", "energy_above_hull_meV_per_atom": 0, "band_gap_eV": 8.41, "magnetic_order": "none"}, "notes_on_the_results": {"notes": ["Spin–orbit coupling doesn't change the gap in r²SCAN on this structure, and so is taken not to change HSE06's."], "on_the_method": {"known_error": "In our tests on 19 halides to which it gave over 6 eV, HSE06 was 2 eV narrower than the measured gap on average."}}, "run_times": {"this_property": ["HSE06 single point with band energies (13 atoms, 36 k-points, bands at 4 k-points): 15 s on 16 vCPUs (AMD EPYC).", "r²SCAN+SOC single point with band energies (13 atoms, 108 k-points, with a search for the band edges over many further k-points): 9 s on 16 vCPUs (AMD EPYC).", "Together these used 6.4 vCPU-minutes.", "Of these, the runs added for a study of the band edges with spin–orbit coupling (methods run: r²SCAN+SOC) used 2.4 vCPU-minutes.", "A calculation may also rest on runs that weren't added for it."]}}